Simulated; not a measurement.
{"formula": "GeSi", "crystal": "ordered SiGe", "space_group": "F-43m", "property": "how much a point defect lowers the lattice thermal conductivity", "of": {"defect": "Mn on Ge's site", "site": "4a (0, 0, 0)", "charge": 0, "unpaired_electrons": 3, "guest's_distance_from_that_site_in_r²SCAN_Å": 0.05, "masses_amu": {"Mn": 54.9, "Ge": 72.6}, "1e20_per_cm3_as_percent_of_the_atoms": 0.21}, "series": ["Defects on Ge's site in ordered SiGe, at a charge of 0, as scatterers of heat", "Mn on Ge's site in ordered SiGe, at each charge, as a scatterer of heat", "Mn on Ge's site in different crystals, at a charge of 0, as a scatterer of heat"], "method": {"programs": "VASP 6.6.1 for the forces, phono3py 4.13 for three-phonon scattering and the Boltzmann equation, FourPhonon 1.3 for four-phonon scattering, and our own scripts for the sum over the three lowest branches, isotope scattering (by Tamura's formula), relaxations, force constants and T-matrix", "steps": ["The defect's spin and starting structure were taken from a separate search of ours in VASP, among several structures. By that search's energies in r²SCAN, set against HSE06's band edges, this is its stable charge for Fermi levels from 0.05 to 0.57 eV above the valence-band top, in a gap of 1.09 eV.", "It was relaxed in r²SCAN in supercells of 64 and 216 sites, and from r²SCAN's structure in HSE06 and in PBEsol in 64, each at that method's own lattice constants, with its spin held. Since one k-point can distort a defect in the small supercell, r²SCAN relaxed it there with 4 symmetric ones, and the force that one alone then leaves was taken out of the other two methods' relaxations. Its distances and stretching constants are given for the large supercell in r²SCAN, and for the small one in the other two. ", "In each of those, force constants were calculated for the guest and its first neighbours, and for any far-moved or spin-bearing atoms and their neighbours, by moves of ±0.02 Å, with symmetry used for equivalent atoms. In r²SCAN's small supercell that was done for the nearest 17 atoms, out to about the second neighbours, and every method takes the outer ones' part from there. HSE06 and PBEsol take the change from the small supercell to the large one from r²SCAN. Further out, to about 11 Å, the change in the force constants comes from the defect's strain and the pure crystal's third-order constants.", "Each phonon's rate of scattering is the T-matrix's, which holds to all orders for one defect in an endless crystal (after Mingo and others, 2010). It's averaged over the defect's orientations, multiplied by the concentration, and added to the phonon's other rates. A rate that is given for a frequency is a weighted mean over the phonons within about 12% of it, each scaled to it as the fourth power (or within about 20% and as the square, for the pure crystal's). So near a sharp resonance it can be far from the rate at that very frequency. Mass and bonds interfere, so their separate parts don't add up to the whole. A resonance here is a frequency at which one scattering channel's phase shift rises through an odd multiple of π/2, where that channel scatters as strongly as it can. It may be sharp or very broad, and is counted only if the shift goes on by at least 0.1π before it falls back. The shifts are found with the crystal's spectrum smoothed over about 0.2% of its highest frequency, so a resonance that needs a sharper feature of that spectrum, such as a flat band's edge, isn't counted. In 200 tests on coarser grids of frequencies and wavevectors, 96% gave the same result within 3%. In the others the lowest resonance moved by up to 60%, or was found on only one grid.", "The pure crystal was relaxed in each method, at 0 K and with no thermal expansion. HSE06's was relaxed in r²SCAN with the hybrid's change in the forces and stress added, as found in a supercell of 64 atoms.", "Its harmonic force constants come from moving each atom by ±0.02 Å, in r²SCAN in a supercell of 216 atoms. HSE06's and PBEsol's are those, plus the method's own difference from r²SCAN in 64 atoms. Each supercell has one k-point, away from Γ, and a cutoff of 420 eV. The host's Ge has its d shell in the PAW core. The dipoles' long-range part has VASP's Born charges in PBEsol, and the electronic permittivity in r²SCAN from our DFT code.", "Its third- and fourth-order constants were fitted to the forces in small, randomly shaken supercells, in r²SCAN and in PBEsol. HSE06 has no fit of its own. It takes r²SCAN's, with the third order multiplied by 1.01, the ratio of the two methods' cubic forces in one shaken supercell.", "The conductivity is the lattice's alone, with three-phonon, four-phonon and natural isotope scattering, and is a mean over directions unless one is named. Relaxation times were summed over a mesh of 29,791 wavevectors, except in the three lowest branches, which our own script summed over 6,000 distinct ones that crowd towards Γ. There the three- and four-phonon rates are interpolated, with the three-phonon ones near Γ calculated on meshes two and four times as fine. For longer waves than were calculated, both are taken to fall as the square of the frequency. What the full solution of the Boltzmann equation adds to the relaxation times' result was taken from a mesh of 9,261 wavevectors, and the tunnelling between branches was added."], "known_error": "This method missed our pass mark against measurements at 300 K. For 11 impurities that give few free carriers, r²SCAN's added thermal resistivity is typically off by a factor of 1.6, either way, where the mark was 1.5. The worst three are off by 2.5 to 3, and the conductivity itself typically by 22%. Of 21 pairs of their samples that differ clearly, 15 are in the right order. A twelfth impurity gave no result. The change in the force constants is cut off beyond the nearest atoms, in every method alike. Against r²SCAN's own forces for a frozen sound wave, on ten dopants, that put the bonds' part of the scattering off by about 10% in the middle of the acoustic band, and by a typical factor of 1.5 (2.7 at worst) at the lowest frequencies tested, either way. Against published calculations of 12 defects, r²SCAN's added resistivity is within 40% for nine. For three shallow dopants it's about two to four times smaller than theirs, which we haven't explained."}, "results": {"r²SCAN": {"mean_conductivity_at_300_K_W_per_m_K": {"pure": 128, "1e17 per cm³": 125, "1e18 per cm³": 109, "1e19 per cm³": 72.1, "1e20 per cm³": 31.1, "1e21 per cm³": 10.1}, "defects_per_cm3_that_lower_it_by": {"a tenth": 5.4e+17, "half": 1.5e+19}, "with_1e20_defects_per_cm3": {"fall_at_300_K_percent": 76, "added_thermal_resistivity_at_300_K_m_K_per_kW": 24, "conductivity_at_300_K_with_part_of_the_scattering_W_per_m_K": {"the change of mass alone": 117, "the change of the bonds alone": 30.4}, "other_conductivities_W_per_m_K": {"at 200 K": {"pure": 194, "with_defects": 40.9}, "at 400 K": {"pure": 95.0, "with_defects": 26.1}, "at 600 K": {"pure": 61.1, "with_defects": 20.5}, "with boundaries that limit free paths to 20 nm, at 300 K": {"pure": 10.5, "with_defects": 7.29}, "with boundaries that limit free paths to 100 nm, at 300 K": {"pure": 29.5, "with_defects": 13.5}, "with boundaries that limit free paths to 1000 nm, at 300 K": {"pure": 73.1, "with_defects": 19.4}}, "below_which_half_of_the_heat_is_carried_by_relaxation_times_at_300_K": {"frequency_THz": {"pure": 2.1}, "free_path_nm": {"pure": 780}}, "mean_scattering_rates_of_phonons_at_300_K_per_ns": {"0.5 THz": {"by_the_defects": 0.36, "by_their_mass_alone": 0.00057, "by_their_bonds_alone": 0.36, "in_the_pure_crystal": 0.74}, "1 THz": {"by_the_defects": 10, "by_their_mass_alone": 0.0096, "by_their_bonds_alone": 11, "in_the_pure_crystal": 1.9}, "1.5 THz": {"by_the_defects": 240, "by_their_mass_alone": 0.055, "by_their_bonds_alone": 270, "in_the_pure_crystal": 2.6}, "2 THz": {"by_the_defects": 170, "by_their_mass_alone": 0.22, "by_their_bonds_alone": 160, "in_the_pure_crystal": 4.0}, "3 THz": {"by_the_defects": 99, "by_their_mass_alone": 2.9, "by_their_bonds_alone": 110, "in_the_pure_crystal": 22}, "4 THz": {"by_the_defects": 77, "by_their_mass_alone": 7.5, "by_their_bonds_alone": 80, "in_the_pure_crystal": 33}}}, "lowest_resonance": {"frequency_THz": 1.7}, "the_guest's_neighbours": [{"to": "1 Si", "distance_Å": 2.39, "stretching_constant_eV_per_Å2": 7.6}, {"to": "3 Si", "distance_Å": 2.42, "stretching_constant_eV_per_Å2": 5.9}], "Ge's_neighbours_in_the_pure_crystal": [{"to": "4 Si", "distance_Å": 2.4, "stretching_constant_eV_per_Å2": 7.3}], "principal_stiffnesses_against_moving_that_atom_alone_eV_per_Å2": {"Mn": [8.4, 8.4, 11.4], "Ge in the pure crystal": [12.7, 12.7, 12.7]}}, "HSE06": {"mean_conductivity_at_300_K_W_per_m_K": {"pure": 133, "1e17 per cm³": 131, "1e18 per cm³": 116, "1e19 per cm³": 77.2, "1e20 per cm³": 34.5, "1e21 per cm³": 11.8}, "defects_per_cm3_that_lower_it_by": {"a tenth": 6.6e+17, "half": 1.7e+19}, "with_1e20_defects_per_cm3": {"fall_at_300_K_percent": 74, "added_thermal_resistivity_at_300_K_m_K_per_kW": 21, "conductivity_at_300_K_with_part_of_the_scattering_W_per_m_K": {"the change of mass alone": 122, "the change of the bonds alone": 33.8}, "other_conductivities_W_per_m_K": {"at 200 K": {"pure": 203, "with_defects": 46.5}, "at 400 K": {"pure": 99.5, "with_defects": 28.7}, "at 600 K": {"pure": 64.4, "with_defects": 22.3}, "with boundaries that limit free paths to 20 nm, at 300 K": {"pure": 10.7, "with_defects": 7.34}, "with boundaries that limit free paths to 100 nm, at 300 K": {"pure": 30.5, "with_defects": 13.6}, "with boundaries that limit free paths to 1000 nm, at 300 K": {"pure": 75.5, "with_defects": 20.2}}, "below_which_half_of_the_heat_is_carried_by_relaxation_times_at_300_K": {"frequency_THz": {"pure": 2.2}, "free_path_nm": {"pure": 810}}, "mean_scattering_rates_of_phonons_at_300_K_per_ns": {"0.5 THz": {"by_the_defects": 0.23, "by_their_mass_alone": 0.00056, "by_their_bonds_alone": 0.23, "in_the_pure_crystal": 0.68}, "1 THz": {"by_the_defects": 5.7, "by_their_mass_alone": 0.0094, "by_their_bonds_alone": 5.8, "in_the_pure_crystal": 1.9}, "1.5 THz": {"by_the_defects": 91, "by_their_mass_alone": 0.053, "by_their_bonds_alone": 96, "in_the_pure_crystal": 2.6}, "2 THz": {"by_the_defects": 240, "by_their_mass_alone": 0.21, "by_their_bonds_alone": 240, "in_the_pure_crystal": 3.8}, "3 THz": {"by_the_defects": 110, "by_their_mass_alone": 2.8, "by_their_bonds_alone": 110, "in_the_pure_crystal": 22}, "4 THz": {"by_the_defects": 80, "by_their_mass_alone": 7.4, "by_their_bonds_alone": 83, "in_the_pure_crystal": 30}}}, "lowest_resonance": {"frequency_THz": 1.9}, "the_guest's_neighbours": [{"to": "1 Si", "distance_Å": 2.45, "stretching_constant_eV_per_Å2": 7.1}, {"to": "3 Si", "distance_Å": 2.46, "stretching_constant_eV_per_Å2": 5.3}], "Ge's_neighbours_in_the_pure_crystal": [{"to": "4 Si", "distance_Å": 2.4, "stretching_constant_eV_per_Å2": 7.7}], "principal_stiffnesses_against_moving_that_atom_alone_eV_per_Å2": {"Mn": [7.2, 7.2, 10.7], "Ge in the pure crystal": [13.1, 13.1, 13.1]}}, "PBEsol": {"mean_conductivity_at_300_K_W_per_m_K": {"pure": 107, "1e17 per cm³": 105, "1e18 per cm³": 92.5, "1e19 per cm³": 62.0, "1e20 per cm³": 27.1, "1e21 per cm³": 8.68}, "defects_per_cm3_that_lower_it_by": {"a tenth": 6.1e+17, "half": 1.7e+19}, "with_1e20_defects_per_cm3": {"fall_at_300_K_percent": 75, "added_thermal_resistivity_at_300_K_m_K_per_kW": 28, "conductivity_at_300_K_with_part_of_the_scattering_W_per_m_K": {"the change of mass alone": 99.5, "the change of the bonds alone": 26.8}, "other_conductivities_W_per_m_K": {"at 200 K": {"pure": 168, "with_defects": 35.3}, "at 400 K": {"pure": 77.5, "with_defects": 22.7}, "at 600 K": {"pure": 48.1, "with_defects": 17.5}, "with boundaries that limit free paths to 20 nm, at 300 K": {"pure": 9.7, "with_defects": 6.75}, "with boundaries that limit free paths to 100 nm, at 300 K": {"pure": 26.1, "with_defects": 12.3}, "with boundaries that limit free paths to 1000 nm, at 300 K": {"pure": 61.0, "with_defects": 17.4}}, "below_which_half_of_the_heat_is_carried_by_relaxation_times_at_300_K": {"frequency_THz": {"pure": 1.9}, "free_path_nm": {"pure": 840}}, "mean_scattering_rates_of_phonons_at_300_K_per_ns": {"0.5 THz": {"by_the_defects": 0.86, "by_their_mass_alone": 0.00071, "by_their_bonds_alone": 0.87, "in_the_pure_crystal": 0.9}, "1 THz": {"by_the_defects": 48, "by_their_mass_alone": 0.012, "by_their_bonds_alone": 50, "in_the_pure_crystal": 2.1}, "1.5 THz": {"by_the_defects": 300, "by_their_mass_alone": 0.072, "by_their_bonds_alone": 270, "in_the_pure_crystal": 2.7}, "2 THz": {"by_the_defects": 72, "by_their_mass_alone": 0.36, "by_their_bonds_alone": 77, "in_the_pure_crystal": 7.5}, "3 THz": {"by_the_defects": 84, "by_their_mass_alone": 5.4, "by_their_bonds_alone": 83, "in_the_pure_crystal": 34}, "4 THz": {"by_the_defects": 77, "by_their_mass_alone": 8.6, "by_their_bonds_alone": 78, "in_the_pure_crystal": 35}}}, "lowest_resonance": {"frequency_THz": 1.3}, "the_guest's_neighbours": [{"to": "3 Si", "distance_Å": 2.35, "stretching_constant_eV_per_Å2": 6.7}, {"to": "1 Si", "distance_Å": 2.37, "stretching_constant_eV_per_Å2": 7.3}], "Ge's_neighbours_in_the_pure_crystal": [{"to": "4 Si", "distance_Å": 2.41, "stretching_constant_eV_per_Å2": 7.2}], "principal_stiffnesses_against_moving_that_atom_alone_eV_per_Å2": {"Mn": [9.5, 9.5, 11.4], "Ge in the pure crystal": [12.0, 12.0, 12.0]}}}, "agreement": "At 300 K, 1e20 of these defects per cm³ lower the mean conductivity by 76% in r²SCAN, 74% in HSE06 and 75% in PBEsol. So the methods roughly agree on the added resistivity, whose largest value is 1.28 times the smallest. Beside that of the Ge that it replaces, the guest's mean stiffness is 26% lower in r²SCAN, 36% lower in HSE06 and 16% lower in PBEsol. In every method the change of the bonds alone scatters more than that of mass. The lowest resonance is at 1.7 THz in r²SCAN, 1.9 THz in HSE06 and 1.3 THz in PBEsol.", "structure": {"host": {"cell_in_Å": {"r²SCAN": {"a": 5.553}, "HSE06": {"a": 5.546}, "PBEsol": {"a": 5.56}}, "sites_in_r²SCAN": [["Ge", "4a", 0.0, 0.0, 0.0], ["Si", "4c", 0.25, 0.25, 0.25]], "starting_structure": "a calculated one from the Materials Project"}, "the_guest's_place_in_r²SCAN_as_fractions_of_the_cell": [0.995, 0.995, 0.005], "nearby_atoms_in_r²SCAN_in_Å_from_the_guest_with_x_along_a_and_y_in_the_plane_of_a_and_b": [["Mn", 0.0, 0.0, 0.0], ["Si", -1.38, -1.38, 1.38], ["Si", 1.44, 1.44, 1.31], ["Si", -1.31, 1.44, -1.43], ["Si", 1.44, -1.31, -1.44], ["Ge", -2.73, 0.02, -2.79], ["Ge", 2.79, 0.02, 2.73], ["Ge", 2.79, -2.73, -0.02], ["Ge", 0.02, -2.73, -2.79], ["Ge", -2.73, 2.79, -0.02], ["Ge", 0.02, 2.79, 2.73], ["Ge", -2.77, -2.77, 0.0], ["Ge", 0.0, -2.77, 2.77], ["Ge", -2.77, 0.0, 2.77], ["Ge", 2.83, 2.83, -0.04], ["Ge", 0.04, 2.83, -2.83], ["Ge", 2.83, 0.04, -2.83]]}, "notes": {"on all the methods": ["These values are for this defect alone, spread at random, with no clusters or precipitates. The higher concentrations may be far more than the crystal can dissolve.", "Scattering by the defect's spin, or by its hopping between equivalent distortions, is left out.", "Spin–orbit coupling is left out.", "In r²SCAN, the added resistivity at 1e20 per cm³ changes by 1.6% without the finest mesh of wavevectors, by relaxation times, and by 8.7% if the second neighbours' own force constants come from the strain alone.", "The real material's atoms are disordered, which scatters phonons strongly. This ordered model conducts much better, so a defect lowers its conductivity by a larger share.", "The pure crystal's own force constants and scattering rates were calculated once beforehand, in 105 core-hours, which the runs below leave out."]}, "run_times": ["r²SCAN relaxation in VASP, 2 runs (64 to 216 atoms): 965 to 3,711 s each on 32 vCPUs (AMD EPYC, Intel Xeon).", "r²SCAN relaxation in VASP (64 atoms): 402 s on 16 vCPUs (Intel Xeon).", "r²SCAN force constants in VASP, 2 runs (64 atoms): 302 to 1,692 s each on 16 vCPUs (AMD EPYC, Intel Xeon).", "the change in the force constants, and the supercell's stability, 4 runs: 1 to 2 s each on 4 vCPUs (AMD EPYC, Intel Xeon).", "r²SCAN force constants in VASP, 3 runs (216 atoms): 2,338 to 5,902 s each on 32 vCPUs (AMD EPYC, Intel Xeon).", "the T-matrix, and the Boltzmann equation in phono3py, 3 runs: 292 to 385 s each on 16 vCPUs (AMD EPYC, Intel Xeon).", "the scattering's phase shifts, for any resonances, 3 runs: 94 to 110 s each on 16 vCPUs (AMD EPYC).", "HSE06 relaxation in VASP (64 atoms): 1,206 s on 16 vCPUs (Intel Xeon).", "HSE06 single point, with the orbitals' phases, in VASP (64 atoms): 402 s on 16 vCPUs (Intel Xeon).", "HSE06 force constants in VASP, 3 runs (64 atoms): 1,650 to 1,851 s each on 16 vCPUs (AMD EPYC, Intel Xeon).", "PBEsol relaxation in VASP (64 atoms): 184 s on 16 vCPUs (AMD EPYC).", "PBEsol force constants in VASP (64 atoms): 521 s on 16 vCPUs (AMD EPYC)."]}